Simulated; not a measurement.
{"series": "A molecule breaks one of a surface atom's bonds (the etchant: HF; the surface: α-cristobalite SiO₂(101) with 4.9 single silanols per nm²; the site: 1; the bond: to *O (a back bond); the atom's end groups: F₂; the atom's bonds to the solid: 2; the earlier steps: 1 × HF)", "what_changes": "the proton's relay", "about": "These values are gathered from the members' own records, and the series may have further members that aren't given here. A pair of members is compared in the methods that have both. The methods disagree on it if two put it in opposite orders, each by more than any stated margin, and it's otherwise too close to tell if one is within that margin. Signs are counted likewise. A percentage is null where the mean size is within the margin. Agreement between methods doesn't show that they're right.", "quantities": [{"quantity": "the barrier from the lowest earlier minimum on the surface to the saddle, in eV", "methods_and_checks": ["Plane-wave PAW DFT on slabs in the DFT code, with no zero-point terms. A learned potential proposed the structures, r²SCAN+rVV10 converged them, and any other method is a single point on those. Where 17 saddles from the same search were set against experiments, mostly for small molecules on silicon and metals, r²SCAN+rVV10's energy from the gas was off by 0.38 eV on average (70% of their mean size), and too low in 16. Against seven measured activation energies of eliminations from silanes, halodisilanes and germanes in the gas, r²SCAN+rVV10 with zero-point terms was off by 0.18 eV on average (8%), and missed our mark on the changes between like reactions (0.28 eV off, or about 100% of their mean size). On those molecules ωB97M-V (7%) and CCSD(T) (5%) met our marks. The highest step of one atom's removal didn't predict the measured activation energies of eight whole etches of Si and SiO₂, and missed our mark. Three of those, all by halogens or their atoms, had a stage for which no path to a stable product was found, and the other five were off by 0.8 eV on average (about 80%). RPBE has no dispersion term, so can put a state that dispersion binds, as it does a large adsorbed molecule, far too high. The methods' agreement is therefore also counted without it. A value “on a cluster” is a hybrid's on the slab, corrected to the named method on a cluster that is cut from it, and so isn't independent of that hybrid's."], "members": [{"member": "HF", "note": "Its own record lists a doubt.", "r²SCAN+rVV10": 1.41, "CCSD(T) on a cluster": 1.65, "HSE06-D3(BJ)": 1.56, "rev-vdW-DF2": 1.49, "RPBE": 1.69, "ωB97M-V": 1.49}, {"member": "H₂O", "note": "Its own record lists a doubt. Its saddle is very loose, or another motion's.", "r²SCAN+rVV10": 0.79, "CCSD(T) on a cluster": 0.96, "HSE06-D3(BJ)": 0.92, "rev-vdW-DF2": 0.9, "RPBE": 1.27, "ωB97M-V": 0.81}, {"member": "NH₃", "note": "Its own record lists a doubt. In its adsorbed complex a proton is shared or has passed to a base.", "r²SCAN+rVV10": 0.7, "CCSD(T) on a cluster": 0.57, "HSE06-D3(BJ)": 0.69, "rev-vdW-DF2": 0.75, "RPBE": 0.63, "ωB97M-V": 0.59}, {"member": "a group of the surface", "r²SCAN+rVV10": 1.64, "CCSD(T) on a cluster": 1.87, "HSE06-D3(BJ)": 1.8, "rev-vdW-DF2": 1.69, "RPBE": 2.13, "ωB97M-V": 1.75}, {"member": "none", "note": "Its own record lists a doubt.", "r²SCAN+rVV10": 1.37, "CCSD(T) on a cluster": 1.58, "HSE06-D3(BJ)": 1.48, "rev-vdW-DF2": 1.39, "RPBE": 1.59, "ωB97M-V": 1.43}], "agreement": {"margin": 0.03, "all methods but CCSD(T) on a cluster and RPBE": {"on_each_member's_sign": {"agree": 5, "disagree": 0}, "on_each_pair's_order": {"agree": 10, "disagree": 0}}, "all methods": {"on_each_member's_sign": {"agree": 5, "disagree": 0}, "on_each_pair's_order": {"agree": 10, "disagree": 0}}, "HSE06-D3(BJ) against r²SCAN+rVV10": {"on_each_member's_sign": {"agree": 5, "disagree": 0}, "on_each_pair's_order": {"agree": 10, "disagree": 0}, "mean_difference": 0.108, "mean_absolute_difference_as_percent_of_the_mean_size": 9.5, "mean_absolute_difference_in_changes_between_members_as_percent_of_their_mean_size": 15.2}, "rev-vdW-DF2 against r²SCAN+rVV10": {"on_each_member's_sign": {"agree": 5, "disagree": 0}, "on_each_pair's_order": {"agree": 10, "disagree": 0}, "mean_difference": 0.062, "mean_absolute_difference_as_percent_of_the_mean_size": 5.2, "mean_absolute_difference_in_changes_between_members_as_percent_of_their_mean_size": 8.4}, "ωB97M-V against r²SCAN+rVV10": {"on_each_member's_sign": {"agree": 5, "disagree": 0}, "on_each_pair's_order": {"agree": 10, "disagree": 0}, "mean_difference": 0.032, "mean_absolute_difference_as_percent_of_the_mean_size": 6.4, "mean_absolute_difference_in_changes_between_members_as_percent_of_their_mean_size": 20.0}, "CCSD(T) on a cluster against r²SCAN+rVV10": {"on_each_member's_sign": {"agree": 5, "disagree": 0}, "on_each_pair's_order": {"agree": 10, "disagree": 0}, "mean_difference": 0.144, "mean_absolute_difference_as_percent_of_the_mean_size": 16.6, "mean_absolute_difference_in_changes_between_members_as_percent_of_their_mean_size": 32.0}, "RPBE against r²SCAN+rVV10": {"on_each_member's_sign": {"agree": 5, "disagree": 0}, "on_each_pair's_order": {"agree": 10, "disagree": 0}, "mean_difference": 0.28, "mean_absolute_difference_as_percent_of_the_mean_size": 26.1, "mean_absolute_difference_in_changes_between_members_as_percent_of_their_mean_size": 55.2}}}, {"quantity": "the largest rise on the whole way from the reactants to the products, any desorption included, in eV", "methods_and_checks": ["Plane-wave PAW DFT on slabs in the DFT code, with no zero-point terms. A learned potential proposed the structures, r²SCAN+rVV10 converged them, and any other method is a single point on those. Where 17 saddles from the same search were set against experiments, mostly for small molecules on silicon and metals, r²SCAN+rVV10's energy from the gas was off by 0.38 eV on average (70% of their mean size), and too low in 16. Against seven measured activation energies of eliminations from silanes, halodisilanes and germanes in the gas, r²SCAN+rVV10 with zero-point terms was off by 0.18 eV on average (8%), and missed our mark on the changes between like reactions (0.28 eV off, or about 100% of their mean size). On those molecules ωB97M-V (7%) and CCSD(T) (5%) met our marks. The highest step of one atom's removal didn't predict the measured activation energies of eight whole etches of Si and SiO₂, and missed our mark. Three of those, all by halogens or their atoms, had a stage for which no path to a stable product was found, and the other five were off by 0.8 eV on average (about 80%). RPBE has no dispersion term, so can put a state that dispersion binds, as it does a large adsorbed molecule, far too high. The methods' agreement is therefore also counted without it. A value “on a cluster” is a hybrid's on the slab, corrected to the named method on a cluster that is cut from it, and so isn't independent of that hybrid's."], "members": [{"member": "HF", "note": "Its own record lists a doubt.", "r²SCAN+rVV10": 1.41, "CCSD(T) on a cluster": 1.65, "HSE06-D3(BJ)": 1.56, "rev-vdW-DF2": 1.49, "RPBE": 1.69, "ωB97M-V": 1.49}, {"member": "H₂O", "note": "Its own record lists a doubt. It includes the relay's own desorption.", "r²SCAN+rVV10": 0.9, "CCSD(T) on a cluster": 0.96, "HSE06-D3(BJ)": 0.96, "rev-vdW-DF2": 0.93, "RPBE": 1.27, "ωB97M-V": 0.81}, {"member": "NH₃", "note": "Its own record lists a doubt. In its adsorbed complex a proton is shared or has passed to a base. It includes the relay's own desorption.", "r²SCAN+rVV10": 1.3, "CCSD(T) on a cluster": 1.03, "HSE06-D3(BJ)": 1.32, "rev-vdW-DF2": 1.34, "RPBE": 0.89, "ωB97M-V": 1.11}, {"member": "a group of the surface", "r²SCAN+rVV10": 1.64, "CCSD(T) on a cluster": 1.87, "HSE06-D3(BJ)": 1.8, "rev-vdW-DF2": 1.69, "RPBE": 2.13, "ωB97M-V": 1.75}, {"member": "none", "note": "Its own record lists a doubt.", "r²SCAN+rVV10": 1.37, "CCSD(T) on a cluster": 1.58, "HSE06-D3(BJ)": 1.48, "rev-vdW-DF2": 1.39, "RPBE": 1.59, "ωB97M-V": 1.43}], "agreement": {"margin": 0.03, "all methods but CCSD(T) on a cluster and RPBE": {"on_each_member's_sign": {"agree": 5, "disagree": 0}, "on_each_pair's_order": {"agree": 10, "disagree": 0}}, "all methods": {"on_each_member's_sign": {"agree": 5, "disagree": 0}, "on_each_pair's_order": {"agree": 9, "disagree": 1}}, "HSE06-D3(BJ) against r²SCAN+rVV10": {"on_each_member's_sign": {"agree": 5, "disagree": 0}, "on_each_pair's_order": {"agree": 10, "disagree": 0}, "mean_difference": 0.1, "mean_absolute_difference_as_percent_of_the_mean_size": 7.6, "mean_absolute_difference_in_changes_between_members_as_percent_of_their_mean_size": 23.3}, "rev-vdW-DF2 against r²SCAN+rVV10": {"on_each_member's_sign": {"agree": 5, "disagree": 0}, "on_each_pair's_order": {"agree": 10, "disagree": 0}, "mean_difference": 0.044, "mean_absolute_difference_as_percent_of_the_mean_size": 3.3, "mean_absolute_difference_in_changes_between_members_as_percent_of_their_mean_size": 8.8}, "ωB97M-V against r²SCAN+rVV10": {"on_each_member's_sign": {"agree": 5, "disagree": 0}, "on_each_pair's_order": {"agree": 10, "disagree": 0}, "mean_difference": -0.006, "mean_absolute_difference_as_percent_of_the_mean_size": 8.0, "mean_absolute_difference_in_changes_between_members_as_percent_of_their_mean_size": 48.4}, "CCSD(T) on a cluster against r²SCAN+rVV10": {"on_each_member's_sign": {"agree": 5, "disagree": 0}, "on_each_pair's_order": {"agree": 10, "disagree": 0}, "mean_difference": 0.094, "mean_absolute_difference_as_percent_of_the_mean_size": 15.3, "mean_absolute_difference_in_changes_between_members_as_percent_of_their_mean_size": 74.8}, "RPBE against r²SCAN+rVV10": {"on_each_member's_sign": {"agree": 5, "disagree": 0}, "on_each_pair's_order": {"agree": 9, "disagree": 1}, "mean_difference": 0.19, "mean_absolute_difference_as_percent_of_the_mean_size": 26.7, "mean_absolute_difference_in_changes_between_members_as_percent_of_their_mean_size": 122.6}}}, {"quantity": "the saddle's energy from the gas, in eV", "methods_and_checks": ["Plane-wave PAW DFT on slabs in the DFT code, with no zero-point terms. A learned potential proposed the structures, r²SCAN+rVV10 converged them, and any other method is a single point on those. Where 17 saddles from the same search were set against experiments, mostly for small molecules on silicon and metals, r²SCAN+rVV10's energy from the gas was off by 0.38 eV on average (70% of their mean size), and too low in 16. Against seven measured activation energies of eliminations from silanes, halodisilanes and germanes in the gas, r²SCAN+rVV10 with zero-point terms was off by 0.18 eV on average (8%), and missed our mark on the changes between like reactions (0.28 eV off, or about 100% of their mean size). On those molecules ωB97M-V (7%) and CCSD(T) (5%) met our marks. The highest step of one atom's removal didn't predict the measured activation energies of eight whole etches of Si and SiO₂, and missed our mark. Three of those, all by halogens or their atoms, had a stage for which no path to a stable product was found, and the other five were off by 0.8 eV on average (about 80%). RPBE has no dispersion term, so can put a state that dispersion binds, as it does a large adsorbed molecule, far too high. The methods' agreement is therefore also counted without it. A value “on a cluster” is a hybrid's on the slab, corrected to the named method on a cluster that is cut from it, and so isn't independent of that hybrid's."], "members": [{"member": "HF", "note": "Its own record lists a doubt.", "r²SCAN+rVV10": -0.01, "CCSD(T) on a cluster": 0.45, "HSE06-D3(BJ)": 0.28, "rev-vdW-DF2": 0.19, "RPBE": 1.01, "ωB97M-V": 0.26}, {"member": "H₂O", "note": "Its own record lists a doubt. Its saddle is very loose, or another motion's.", "r²SCAN+rVV10": -0.53, "CCSD(T) on a cluster": -0.13, "HSE06-D3(BJ)": -0.31, "rev-vdW-DF2": -0.33, "RPBE": 0.57, "ωB97M-V": -0.33}, {"member": "NH₃", "note": "Its own record lists a doubt. In its adsorbed complex a proton is shared or has passed to a base.", "r²SCAN+rVV10": -1.03, "CCSD(T) on a cluster": -0.76, "HSE06-D3(BJ)": -0.9, "rev-vdW-DF2": -0.9, "RPBE": -0.29, "ωB97M-V": -0.87}, {"member": "a group of the surface", "r²SCAN+rVV10": 0.95, "CCSD(T) on a cluster": 1.26, "HSE06-D3(BJ)": 1.16, "rev-vdW-DF2": 1.05, "RPBE": 1.75, "ωB97M-V": 1.12}, {"member": "none", "note": "Its own record lists a doubt.", "r²SCAN+rVV10": 0.7, "CCSD(T) on a cluster": 1.01, "HSE06-D3(BJ)": 0.86, "rev-vdW-DF2": 0.79, "RPBE": 1.24, "ωB97M-V": 0.85}], "agreement": {"margin": 0.03, "all methods but CCSD(T) on a cluster and RPBE": {"on_each_member's_sign": {"agree": 4, "disagree": 0, "too_close_to_tell": 1}, "on_each_pair's_order": {"agree": 10, "disagree": 0}}, "all methods": {"on_each_member's_sign": {"agree": 3, "disagree": 1, "too_close_to_tell": 1}, "on_each_pair's_order": {"agree": 10, "disagree": 0}}, "HSE06-D3(BJ) against r²SCAN+rVV10": {"on_each_member's_sign": {"agree": 4, "disagree": 0, "too_close_to_tell": 1}, "on_each_pair's_order": {"agree": 10, "disagree": 0}, "mean_difference": 0.202, "mean_absolute_difference_as_percent_of_the_mean_size": 31.4, "mean_absolute_difference_in_changes_between_members_as_percent_of_their_mean_size": 7.3}, "rev-vdW-DF2 against r²SCAN+rVV10": {"on_each_member's_sign": {"agree": 4, "disagree": 0, "too_close_to_tell": 1}, "on_each_pair's_order": {"agree": 10, "disagree": 0}, "mean_difference": 0.144, "mean_absolute_difference_as_percent_of_the_mean_size": 22.4, "mean_absolute_difference_in_changes_between_members_as_percent_of_their_mean_size": 6.2}, "ωB97M-V against r²SCAN+rVV10": {"on_each_member's_sign": {"agree": 4, "disagree": 0, "too_close_to_tell": 1}, "on_each_pair's_order": {"agree": 10, "disagree": 0}, "mean_difference": 0.19, "mean_absolute_difference_as_percent_of_the_mean_size": 29.5, "mean_absolute_difference_in_changes_between_members_as_percent_of_their_mean_size": 5.4}, "CCSD(T) on a cluster against r²SCAN+rVV10": {"on_each_member's_sign": {"agree": 4, "disagree": 0, "too_close_to_tell": 1}, "on_each_pair's_order": {"agree": 10, "disagree": 0}, "mean_difference": 0.35, "mean_absolute_difference_as_percent_of_the_mean_size": 54.3, "mean_absolute_difference_in_changes_between_members_as_percent_of_their_mean_size": 9.1}, "RPBE against r²SCAN+rVV10": {"on_each_member's_sign": {"agree": 3, "disagree": 1, "too_close_to_tell": 1}, "on_each_pair's_order": {"agree": 10, "disagree": 0}, "mean_difference": 0.84, "mean_absolute_difference_as_percent_of_the_mean_size": 130.4, "mean_absolute_difference_in_changes_between_members_as_percent_of_their_mean_size": 27.0}}}, {"quantity": "the adsorption energy, in eV", "methods_and_checks": ["Plane-wave PAW DFT on slabs in the DFT code, with no zero-point terms. A learned potential proposed the structures, r²SCAN+rVV10 converged them, and any other method is a single point on those. Where 17 saddles from the same search were set against experiments, mostly for small molecules on silicon and metals, r²SCAN+rVV10's energy from the gas was off by 0.38 eV on average (70% of their mean size), and too low in 16. Against seven measured activation energies of eliminations from silanes, halodisilanes and germanes in the gas, r²SCAN+rVV10 with zero-point terms was off by 0.18 eV on average (8%), and missed our mark on the changes between like reactions (0.28 eV off, or about 100% of their mean size). On those molecules ωB97M-V (7%) and CCSD(T) (5%) met our marks. The highest step of one atom's removal didn't predict the measured activation energies of eight whole etches of Si and SiO₂, and missed our mark. Three of those, all by halogens or their atoms, had a stage for which no path to a stable product was found, and the other five were off by 0.8 eV on average (about 80%). RPBE has no dispersion term, so can put a state that dispersion binds, as it does a large adsorbed molecule, far too high. The methods' agreement is therefore also counted without it. A value “on a cluster” is a hybrid's on the slab, corrected to the named method on a cluster that is cut from it, and so isn't independent of that hybrid's."], "members": [{"member": "HF", "note": "Its own record lists a doubt.", "r²SCAN+rVV10": -1.43, "CCSD(T) on a cluster": -1.2, "HSE06-D3(BJ)": -1.28, "rev-vdW-DF2": -1.3, "RPBE": -0.67, "ωB97M-V": -1.23}, {"member": "H₂O", "note": "Its own record lists a doubt.", "r²SCAN+rVV10": -1.32, "CCSD(T) on a cluster": -1.09, "HSE06-D3(BJ)": -1.23, "rev-vdW-DF2": -1.24, "RPBE": -0.7, "ωB97M-V": -1.14}, {"member": "NH₃", "note": "Its own record lists a doubt. In its adsorbed complex a proton is shared or has passed to a base.", "r²SCAN+rVV10": -1.74, "CCSD(T) on a cluster": -1.33, "HSE06-D3(BJ)": -1.6, "rev-vdW-DF2": -1.65, "RPBE": -0.92, "ωB97M-V": -1.46}, {"member": "a group of the surface", "r²SCAN+rVV10": -0.7, "CCSD(T) on a cluster": -0.61, "HSE06-D3(BJ)": -0.64, "rev-vdW-DF2": -0.64, "RPBE": -0.37, "ωB97M-V": -0.63}, {"member": "none", "note": "Its own record lists a doubt.", "r²SCAN+rVV10": -0.67, "CCSD(T) on a cluster": -0.57, "HSE06-D3(BJ)": -0.62, "rev-vdW-DF2": -0.6, "RPBE": -0.35, "ωB97M-V": -0.58}], "agreement": {"margin": 0.03, "all methods but CCSD(T) on a cluster and RPBE": {"on_each_member's_sign": {"agree": 5, "disagree": 0}, "on_each_pair's_order": {"agree": 9, "disagree": 0, "too_close_to_tell": 1}}, "all methods": {"on_each_member's_sign": {"agree": 5, "disagree": 0}, "on_each_pair's_order": {"agree": 8, "disagree": 0, "too_close_to_tell": 2}}, "HSE06-D3(BJ) against r²SCAN+rVV10": {"on_each_member's_sign": {"agree": 5, "disagree": 0}, "on_each_pair's_order": {"agree": 9, "disagree": 0, "too_close_to_tell": 1}, "mean_difference": 0.098, "mean_absolute_difference_as_percent_of_the_mean_size": 8.4, "mean_absolute_difference_in_changes_between_members_as_percent_of_their_mean_size": 9.8}, "rev-vdW-DF2 against r²SCAN+rVV10": {"on_each_member's_sign": {"agree": 5, "disagree": 0}, "on_each_pair's_order": {"agree": 9, "disagree": 0, "too_close_to_tell": 1}, "mean_difference": 0.086, "mean_absolute_difference_as_percent_of_the_mean_size": 7.3, "mean_absolute_difference_in_changes_between_members_as_percent_of_their_mean_size": 5.6}, "ωB97M-V against r²SCAN+rVV10": {"on_each_member's_sign": {"agree": 5, "disagree": 0}, "on_each_pair's_order": {"agree": 9, "disagree": 0, "too_close_to_tell": 1}, "mean_difference": 0.164, "mean_absolute_difference_as_percent_of_the_mean_size": 14.0, "mean_absolute_difference_in_changes_between_members_as_percent_of_their_mean_size": 18.5}, "CCSD(T) on a cluster against r²SCAN+rVV10": {"on_each_member's_sign": {"agree": 5, "disagree": 0}, "on_each_pair's_order": {"agree": 9, "disagree": 0, "too_close_to_tell": 1}, "mean_difference": 0.212, "mean_absolute_difference_as_percent_of_the_mean_size": 18.1, "mean_absolute_difference_in_changes_between_members_as_percent_of_their_mean_size": 26.8}, "RPBE against r²SCAN+rVV10": {"on_each_member's_sign": {"agree": 5, "disagree": 0}, "on_each_pair's_order": {"agree": 8, "disagree": 0, "too_close_to_tell": 2}, "mean_difference": 0.57, "mean_absolute_difference_as_percent_of_the_mean_size": 48.6, "mean_absolute_difference_in_changes_between_members_as_percent_of_their_mean_size": 49.8}}}, {"quantity": "the reaction energy, in eV", "methods_and_checks": ["Plane-wave PAW DFT on slabs in the DFT code, with no zero-point terms. A learned potential proposed the structures, r²SCAN+rVV10 converged them, and any other method is a single point on those. Where 17 saddles from the same search were set against experiments, mostly for small molecules on silicon and metals, r²SCAN+rVV10's energy from the gas was off by 0.38 eV on average (70% of their mean size), and too low in 16. Against seven measured activation energies of eliminations from silanes, halodisilanes and germanes in the gas, r²SCAN+rVV10 with zero-point terms was off by 0.18 eV on average (8%), and missed our mark on the changes between like reactions (0.28 eV off, or about 100% of their mean size). On those molecules ωB97M-V (7%) and CCSD(T) (5%) met our marks. The highest step of one atom's removal didn't predict the measured activation energies of eight whole etches of Si and SiO₂, and missed our mark. Three of those, all by halogens or their atoms, had a stage for which no path to a stable product was found, and the other five were off by 0.8 eV on average (about 80%). RPBE has no dispersion term, so can put a state that dispersion binds, as it does a large adsorbed molecule, far too high. The methods' agreement is therefore also counted without it. A value “on a cluster” is a hybrid's on the slab, corrected to the named method on a cluster that is cut from it, and so isn't independent of that hybrid's. A relay comes back unchanged, so it can't change this energy. Any differences here only show which forms of the surface and the product each case's search found."], "members": [{"member": "HF", "note": "Its own record lists a doubt. It's to the lowest product found, which is at another bond or site than the path. The path's own is -0.43 eV in r²SCAN+rVV10.", "r²SCAN+rVV10": -0.5, "CCSD(T) on a cluster": -0.43, "HSE06-D3(BJ)": -0.39, "rev-vdW-DF2": -0.44, "RPBE": -0.29, "ωB97M-V": -0.43}, {"member": "H₂O", "note": "Its own record lists a doubt. It's to the lowest product found, which is at another bond or site than the path. The path's own is -0.43 eV in r²SCAN+rVV10.", "r²SCAN+rVV10": -0.5, "CCSD(T) on a cluster": -0.43, "HSE06-D3(BJ)": -0.39, "rev-vdW-DF2": -0.44, "RPBE": -0.29, "ωB97M-V": -0.43}, {"member": "NH₃", "note": "Its own record lists a doubt. In its adsorbed complex a proton is shared or has passed to a base. It's to the lowest product found, which is at another bond or site than the path. The path's own is -0.43 eV in r²SCAN+rVV10.", "r²SCAN+rVV10": -0.5, "CCSD(T) on a cluster": -0.43, "HSE06-D3(BJ)": -0.39, "rev-vdW-DF2": -0.44, "RPBE": -0.29, "ωB97M-V": -0.43}, {"member": "a group of the surface", "r²SCAN+rVV10": -0.48, "CCSD(T) on a cluster": -0.4, "HSE06-D3(BJ)": -0.38, "rev-vdW-DF2": -0.42, "RPBE": -0.3, "ωB97M-V": -0.41}, {"member": "none", "note": "Its own record lists a doubt. It's to the lowest product found, which is at another bond or site than the path. The path's own is -0.33 eV in r²SCAN+rVV10.", "r²SCAN+rVV10": -0.5, "CCSD(T) on a cluster": -0.43, "HSE06-D3(BJ)": -0.39, "rev-vdW-DF2": -0.44, "RPBE": -0.29, "ωB97M-V": -0.43}], "agreement": {"margin": 0.03, "all methods but CCSD(T) on a cluster and RPBE": {"on_each_member's_sign": {"agree": 5, "disagree": 0}, "on_each_pair's_order": {"agree": 0, "disagree": 0, "too_close_to_tell": 10}}, "all methods": {"on_each_member's_sign": {"agree": 5, "disagree": 0}, "on_each_pair's_order": {"agree": 0, "disagree": 0, "too_close_to_tell": 10}}, "HSE06-D3(BJ) against r²SCAN+rVV10": {"on_each_member's_sign": {"agree": 5, "disagree": 0}, "on_each_pair's_order": {"agree": 0, "disagree": 0, "too_close_to_tell": 10}, "mean_difference": 0.108, "mean_absolute_difference_as_percent_of_the_mean_size": 21.8, "mean_absolute_difference_in_changes_between_members_as_percent_of_their_mean_size": null}, "rev-vdW-DF2 against r²SCAN+rVV10": {"on_each_member's_sign": {"agree": 5, "disagree": 0}, "on_each_pair's_order": {"agree": 0, "disagree": 0, "too_close_to_tell": 10}, "mean_difference": 0.06, "mean_absolute_difference_as_percent_of_the_mean_size": 12.1, "mean_absolute_difference_in_changes_between_members_as_percent_of_their_mean_size": null}, "ωB97M-V against r²SCAN+rVV10": {"on_each_member's_sign": {"agree": 5, "disagree": 0}, "on_each_pair's_order": {"agree": 0, "disagree": 0, "too_close_to_tell": 10}, "mean_difference": 0.07, "mean_absolute_difference_as_percent_of_the_mean_size": 14.1, "mean_absolute_difference_in_changes_between_members_as_percent_of_their_mean_size": null}, "CCSD(T) on a cluster against r²SCAN+rVV10": {"on_each_member's_sign": {"agree": 5, "disagree": 0}, "on_each_pair's_order": {"agree": 0, "disagree": 0, "too_close_to_tell": 10}, "mean_difference": 0.072, "mean_absolute_difference_as_percent_of_the_mean_size": 14.5, "mean_absolute_difference_in_changes_between_members_as_percent_of_their_mean_size": null}, "RPBE against r²SCAN+rVV10": {"on_each_member's_sign": {"agree": 5, "disagree": 0}, "on_each_pair's_order": {"agree": 0, "disagree": 0, "too_close_to_tell": 10}, "mean_difference": 0.204, "mean_absolute_difference_as_percent_of_the_mean_size": 41.1, "mean_absolute_difference_in_changes_between_members_as_percent_of_their_mean_size": null}}}]}